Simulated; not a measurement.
{"formula": "CsOH·2H2O", "space_group": "Pca2_1", "property": "self-trapping of a carrier as a small polaron", "of": {"carrier": "electron"}, "method": {"name": "r²SCAN supercell at one k-point, searched from several distortions in PBEsol, with the carrier's self-interaction avoided by taking its energy from an orbital of the distorted, neutral cell and its forces from a run with a twentieth of it", "program": "VASP 6.6.1, with our DFT code for the permittivities", "known_error": "In 34 cases in oxides and halides, of which only three were free holes, it agreed with measurement on whether a carrier traps itself."}, "notes": ["A starting distortion around a single atom was calculated for Cs, and for no other element.", "Only a few of the crystal's bonds and sites were distorted, so a trap elsewhere isn't ruled out.", "The remaining notes are on the crystal's structure and ground state.", "The gap in r²SCAN is typically 20 to 30% too narrow, by our tests."], "values": {"trapping_energy_eV": 0.0}, "structure": {"cell": {"a": 13.205, "b": 6.745, "c": 9.038}, "sites": [["Cs", "4a", 0.0797, 0.0623, 0], ["Cs", "4a", 0.154, 0.4028, 0.3882], ["O", "4a", 0.0093, 0.3114, 0.6728], ["O", "4a", 0.0597, 0.6843, 0.7395], ["O", "4a", 0.1255, 0.5251, 0.0047], ["O", "4a", 0.1448, 0.8955, 0.3614], ["O", "4a", 0.197, 0.1921, 0.6934], ["O", "4a", 0.2287, 0.8069, 0.6252], ["H", "4a", 0.0341, 0.7507, 0.2454], ["H", "4a", 0.0439, 0.5447, 0.7108], ["H", "4a", 0.0719, 0.5864, 0.0708], ["H", "4a", 0.108, 0.5795, 0.9071], ["H", "4a", 0.1267, 0.7213, 0.692], ["H", "4a", 0.1232, 0.2265, 0.686], ["H", "4a", 0.1777, 0.8663, 0.4588], ["H", "4a", 0.1962, 0.8669, 0.2844], ["H", "4a", 0.2051, 0.0529, 0.6644], ["H", "4a", 0.2246, 0.707, 0.0889]], "relaxed_in": "r²SCAN", "starting_structure": "a measured one from the Crystallography Open Database"}, "ground_state": {"method": "r²SCAN", "program": "our DFT code", "energy_above_hull_meV_per_atom": 0, "magnetic_order": "none"}, "notes_on_the_results": {"notes": ["The supercell has 144 atoms, and its images lie 11.3 Å apart. In that cell, at one mean-value k-point, away from Γ, VASP relaxed three starting distortions with PBEsol, in which none bound the electron, and then the likeliest of them with r²SCAN. In r²SCAN, at that k-point, the undistorted cell's lowest empty orbital is 63% on O, 26% on Cs and 11% on H, counting only what lies within spheres about the atoms, which would miss much of it if it is s-like.", "No self-trapped electron was found. From the likeliest starting structure it spread too far to count as localised in both functionals, even when the forces that it exerts on the atoms were artificially increased. So the trapping energy is given as 0. A large polaron, wider than the cell, isn't ruled out."]}, "run_times": {"this_property": ["Our DFT code, r²SCAN single point (72 atoms, 12 k-points): 23 s on 16 vCPUs (Intel Xeon).", "Our DFT code, r²SCAN DFPT Γ-point phonons, permittivity and Born charges with their ground state (72 atoms, 12 k-points, further k-points of its own for the field's response): 4.8 min on 16 vCPUs (Intel Xeon).", "pydefect, finite-size charge corrections, 3 runs: 3 s each on 4 vCPUs, summing to 9 s."]}}